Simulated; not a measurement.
{"material": "amorphous SiO₂/largely crystalline HfO₂ with an oxide layer of 75% Sr and 25% Ba", "family": "dipole layers between amorphous silica and largely crystalline hafnia", "design": {"dopant": "Ba", "codopant": "Sr", "share": 75}, "added_cations_1e14_per_cm2": {"Ba": 1.81, "Sr": 5.44}, "method": "Learned potentials made this structure. NEP89 quenched the two films, and PET-MAD relaxed them, and then, with every mass set to 25 u, melted the middle of the stack at 5000 K, held it at 3200 K for 4.5 ps, cooled it to 1400 K in 9 ps and then to 100 K, and relaxed it. r²SCAN at 500 eV (PAW, Γ point, dipole correction) then relaxed it for up to 12 steps, towards 0.12 eV/Å. Atoms tagged 0 stayed where the potentials put them, and those tagged 2 moved as one body. The undoped stacks' and crystalline oxides' values were calculated beforehand in the DFT code, with the same PAW files. A threshold shift is the vacuum step of a blank, which is the same stack with a layer of HfO₂, less this stack's.", "check_against_measurements": "This method missed its check: for six elements, differences between mean shifts were 0.32 V off, where 0.25 was allowed and predicting no change gives 0.44. That supports a large change's direction, and not its size. The other quantities are unchecked. No measured shift was compared for Ba. Measured with Sr alone, in other stacks: the most negative of five caps of unknown dose (Kirsch et al., Applied Physics Letters, 2008), whose shifts were 0.25 to 0.6 V in size (Sivasubramani et al., VLSI Symposium 2007).", "limits": "There is no silicon channel, gate metal or fixed charge, and the layer was put at the interface by hand. The potentials have no explicit long-range electrostatics. PET-MAD's energies favour large dipoles more than r²SCAN's do, so it probably exaggerates differences between layers. The slab's free faces can set its gap. The melt's height is fixed by an assumed volume for each oxide, which the added thickness mostly repeats.", "note": "This is one small glass. Its step scatters from glass to glass by 0.6 to 1.2 V, depending on the layer, so only the mean of many is a prediction. A state's shares are as the DFT code divides it among the atoms, and another division would give other shares.", "zero_of_the_shifts": "The blank only adds HfO₂ to HfO₂, which should shift nothing, yet its vacuum step lies 0.26 ± 0.05 V from that of the stack with no layer, for an unknown cause. So the zero of these shifts is unsure by about that much, and those from the blank were mostly more negative than the measured ones.", "threshold_shift_of_all_cells_V": {"mean": -1.08, "standard_error": 0.088, "cells": 127, "mean_from_the_stack_with_no_layer": -0.823}, "r2SCAN": {"vacuum_step_hafnia_less_silica_eV": 0.577, "slab_gap_eV": 3.629, "highest_filled_state_shares": {"Si": 0.04, "O": 0.94, "Hf": 0.0, "Ba": 0.01, "Sr": 0.01}, "lowest_empty_state_shares": {"Si": 0.19, "O": 0.73, "Hf": 0.0, "Ba": 0.01, "Sr": 0.06}, "threshold_shift_V": -2.882, "largest_force_left_eV_per_angstrom": 0.1, "dopants": {"Ba": {"effective_coordination_number": 8.37, "oxygen_bond_angstrom": 2.847, "share_of_its_oxygens_on_Si": 0.85, "share_of_its_oxygens_on_Hf": 0.3}, "Sr": {"effective_coordination_number": 4.63, "oxygen_bond_angstrom": 2.491, "share_of_its_oxygens_on_Si": 0.88, "share_of_its_oxygens_on_Hf": 0.38}}, "Si_O_Si_bridges": 38, "oxygens_on_one_Si": 20, "O_O_bonds": 0}, "structure_from_the_learned_potentials": {"cell_angstrom": [10.5, 10.5, 29.0], "elements": "Si O Si Si Si O O Si O O Si O O O O O Si O Si O O O O Si O Si Si O O O O Si O O O Si Si Si O O O Si Si Si Si O Si O O O O O O Si O O Si O O O O O O O O O Si O O Si O O Hf Hf O O O O Hf O Hf O O O O O O O Hf O O O O Hf Hf O O O Hf Hf O O Hf Hf O O O Hf O O O O O O O Hf Hf O Hf O O O O O O O O Hf O Hf O Hf Hf O O Hf O Hf O Hf O Hf Hf O O O Ba Sr O O Sr O Sr Sr Sr Ba O O O Sr", "tags": "0001010000011000011101010110001101000011101101101010110000110100111010112122212111221112112122221221222122112211222122111122111212112112212211111111111111111111", "positions_angstrom": [[4.517, 4.554, 6.069], [3.075, 4.313, 6.763], [4.161, 9.939, 6.086], [5.047, 6.9, 16.797], [8.043, 7.101, 6.152], [4.291, 0.706, 10.107], [4.951, 3.144, 5.413], [3.866, 0.668, 8.567], [1.1, 3.578, 8.429], [8.564, 9.489, 8.518], [5.426, 1.963, 6.43], [9.285, 9.467, 13.535], [10.093, 9.762, 10.918], [9.339, 2.092, 8.158], [1.422, 2.11, 6.322], [8.844, 5.83, 5.556], [1.598, 0.598, 6.903], [5.883, 7.582, 18.078], [3.904, 0.242, 11.692], [7.599, 0.207, 10.826], [9.036, 8.365, 6.214], [4.364, 4.965, 12.954], [6.899, 2.22, 6.995], [9.002, 8.185, 16.457], [2.257, 0.732, 8.381], [4.372, 6.539, 12.714], [7.49, 1.407, 12.071], [7.51, 6.721, 7.65], [4.508, 1.939, 7.784], [8.569, 0.456, 6.261], [9.232, 4.513, 12.74], [8.615, 9.543, 10.237], [5.689, 4.797, 7.176], [0.341, 3.226, 16.444], [2.621, 10.382, 5.867], [6.006, 6.187, 7.948], [9.541, 4.578, 6.271], [8.461, 1.982, 6.776], [3.318, 6.938, 11.37], [5.833, 5.941, 9.516], [8.004, 8.121, 10.655], [9.264, 9.726, 7.05], [1.678, 1.83, 12.967], [1.7, 3.638, 15.59], [1.624, 3.633, 6.876], [2.842, 9.52, 11.446], [10.477, 9.615, 12.526], [5.227, 0.574, 5.615], [3.177, 1.597, 12.272], [0.638, 4.596, 6.012], [0.932, 2.945, 12.049], [5.017, 7.252, 7.228], [0.984, 8.252, 12.633], [2.542, 8.119, 12.233], [9.304, 4.631, 7.905], [4.519, 5.859, 5.078], [5.155, 7.275, 5.601], [0.322, 10.137, 7.095], [3.388, 7.642, 13.599], [5.155, 10.106, 12.361], [6.736, 7.377, 5.217], [1.333, 5.065, 14.962], [4.384, 8.617, 5.18], [4.37, 9.854, 7.726], [3.662, 5.303, 19.965], [9.672, 3.788, 10.305], [9.838, 3.316, 11.891], [8.979, 3.137, 5.754], [5.842, 7.097, 12.384], [10.008, 3.449, 8.79], [1.823, 2.405, 14.45], [6.536, 2.614, 11.55], [3.645, 2.875, 22.401], [1.834, 6.384, 19.76], [8.889, 1.464, 21.916], [3.648, 1.503, 23.876], [1.898, 3.993, 22.099], [3.826, 7.986, 16.735], [0.147, 2.878, 22.397], [7.026, 5.282, 19.625], [5.386, 1.293, 19.767], [0.095, 5.304, 20.044], [5.394, 1.464, 21.915], [3.643, 6.762, 23.847], [8.921, 10.255, 18.386], [0.039, 7.835, 20.218], [7.19, 2.591, 20.209], [1.9, 9.249, 22.087], [5.377, 6.413, 19.768], [7.257, 0.918, 13.585], [7.146, 4.323, 23.92], [9.019, 4.981, 18.109], [3.642, 4.32, 23.922], [0.149, 8.133, 22.368], [5.394, 5.471, 23.485], [8.894, 3.99, 22.105], [0.214, 0.093, 20.105], [3.652, 9.559, 23.906], [8.899, 0.208, 23.493], [0.218, 9.175, 18.636], [5.394, 3.991, 22.11], [0.148, 4.323, 23.914], [7.149, 8.129, 22.372], [3.526, 3.844, 18.429], [0.145, 6.763, 23.839], [5.391, 6.718, 21.893], [7.089, 0.099, 20.054], [8.873, 6.371, 19.702], [5.403, 9.247, 22.09], [1.898, 6.722, 21.889], [1.772, 7.781, 18.326], [7.3, 3.6, 16.282], [7.143, 1.505, 23.877], [0.15, 9.56, 23.906], [0.148, 1.504, 23.867], [8.894, 1.186, 19.865], [3.65, 8.13, 22.369], [7.143, 6.763, 23.848], [7.345, 3.667, 18.242], [5.687, 6.553, 15.396], [8.917, 7.711, 18.102], [8.945, 2.402, 18.245], [8.89, 6.719, 21.89], [7.152, 9.56, 23.911], [7.18, 7.845, 20.203], [1.923, 2.542, 18.43], [3.684, 0.1, 20.032], [1.897, 5.471, 23.478], [1.787, 5.058, 18.205], [7.143, 2.876, 22.403], [0.096, 2.61, 20.267], [7.147, 9.21, 18.56], [8.896, 5.47, 23.48], [1.932, 10.289, 18.223], [4.772, 5.494, 17.671], [5.401, 0.208, 23.494], [1.902, 1.466, 21.914], [0.175, 3.754, 18.533], [8.898, 9.248, 22.088], [1.901, 0.209, 23.492], [3.762, 7.877, 20.094], [1.96, 1.187, 19.851], [3.569, 9.144, 18.497], [3.678, 2.622, 20.258], [9.08, 1.918, 12.091], [7.666, 9.132, 16.361], [9.1, 0.941, 15.536], [9.23, 4.784, 15.232], [0.938, 0.393, 12.991], [3.159, 3.606, 16.332], [5.242, 4.104, 15.168], [5.373, 10.217, 18.218], [6.853, 8.957, 13.859], [4.615, 3.649, 10.924], [1.631, 7.317, 15.634], [5.513, 8.524, 10.168], [10.402, 9.054, 16.526], [9.162, 7.041, 15.4], [5.374, 2.783, 18.295], [7.797, 5.848, 11.224]]}, "structure_after_r2SCAN": {"cell_angstrom": [10.5, 10.5, 29.0], "elements": "Si O Si Si Si O O Si O O Si O O O O O Si O Si O O O O Si O Si Si O O O O Si O O O Si Si Si O O O Si Si Si Si O Si O O O O O O Si O O Si O O O O O O O O O Si O O Si O O Hf Hf O O O O Hf O Hf O O O O O O O Hf O O O O Hf Hf O O O Hf Hf O O Hf Hf O O O Hf O O O O O O O Hf Hf O Hf O O O O O O O O Hf O Hf O Hf Hf O O Hf O Hf O Hf O Hf Hf O O O Ba Sr O O Sr O Sr Sr Sr Ba O O O Sr", "tags": "0001010000011000011101010110001101000011101101101010110000110100111010112122212111221112112122221221222122112211222122111122111212112112212211111111111111111111", "positions_angstrom": [[4.517, 4.554, 6.069], [3.075, 4.313, 6.763], [4.161, 9.939, 6.086], [5.244, 6.85, 16.465], [8.043, 7.101, 6.152], [4.361, 0.712, 10.067], [4.951, 3.144, 5.413], [3.866, 0.668, 8.567], [1.1, 3.578, 8.429], [8.564, 9.489, 8.518], [5.426, 1.963, 6.43], [9.278, 9.462, 13.334], [10.155, 9.746, 10.777], [9.339, 2.092, 8.158], [1.422, 2.11, 6.322], [8.844, 5.83, 5.556], [1.598, 0.598, 6.903], [6.108, 7.526, 17.718], [3.918, 0.207, 11.619], [7.609, 0.161, 10.778], [9.036, 8.365, 6.214], [4.436, 4.922, 12.707], [6.899, 2.22, 6.995], [9.208, 8.208, 16.106], [2.257, 0.732, 8.381], [4.401, 6.498, 12.503], [7.498, 1.389, 11.982], [7.51, 6.721, 7.65], [4.508, 1.939, 7.784], [8.569, 0.456, 6.261], [9.22, 4.442, 12.702], [8.647, 9.508, 10.214], [5.689, 4.797, 7.176], [0.503, 3.271, 16.185], [2.621, 10.382, 5.867], [6.006, 6.187, 7.948], [9.541, 4.578, 6.271], [8.461, 1.982, 6.776], [3.334, 6.91, 11.167], [5.834, 5.922, 9.502], [8.054, 8.082, 10.62], [9.264, 9.726, 7.05], [1.7, 1.781, 12.817], [1.859, 3.632, 15.319], [1.624, 3.633, 6.876], [2.881, 9.485, 11.292], [10.516, 9.575, 12.387], [5.227, 0.574, 5.615], [3.188, 1.576, 12.117], [0.638, 4.596, 6.012], [0.935, 2.9, 11.924], [5.017, 7.252, 7.228], [1.016, 8.214, 12.467], [2.567, 8.072, 12.058], [9.304, 4.631, 7.905], [4.519, 5.859, 5.078], [5.155, 7.275, 5.601], [0.322, 10.137, 7.095], [3.426, 7.582, 13.404], [5.154, 10.073, 12.304], [6.736, 7.377, 5.217], [1.525, 5.028, 14.625], [4.384, 8.617, 5.18], [4.37, 9.854, 7.726], [3.844, 5.276, 19.629], [9.643, 3.794, 10.282], [9.84, 3.27, 11.842], [8.979, 3.137, 5.754], [5.853, 7.104, 12.198], [10.008, 3.449, 8.79], [1.901, 2.314, 14.29], [6.583, 2.598, 11.41], [3.828, 2.848, 22.044], [2.025, 6.382, 19.412], [9.071, 1.437, 21.559], [3.83, 1.476, 23.519], [2.08, 3.966, 21.742], [4.024, 7.931, 16.396], [0.329, 2.851, 22.04], [7.203, 5.269, 19.315], [5.555, 1.252, 19.413], [0.284, 5.3, 19.709], [5.576, 1.437, 21.558], [3.825, 6.735, 23.49], [9.084, 10.254, 18.035], [0.215, 7.822, 19.857], [7.361, 2.567, 19.852], [2.083, 9.222, 21.73], [5.555, 6.393, 19.427], [7.216, 0.93, 13.485], [7.328, 4.296, 23.563], [9.182, 4.986, 17.785], [3.824, 4.293, 23.565], [0.331, 8.106, 22.011], [5.576, 5.444, 23.128], [9.076, 3.963, 21.748], [0.386, 0.075, 19.755], [3.834, 9.532, 23.549], [9.081, 0.181, 23.136], [0.393, 9.179, 18.287], [5.576, 3.964, 21.752], [0.33, 4.296, 23.557], [7.331, 8.102, 22.015], [3.706, 3.818, 18.11], [0.327, 6.736, 23.482], [5.574, 6.691, 21.536], [7.254, 0.079, 19.698], [9.057, 6.376, 19.362], [5.585, 9.22, 21.733], [2.08, 6.695, 21.532], [1.949, 7.788, 17.974], [7.471, 3.548, 15.996], [7.325, 1.478, 23.52], [0.332, 9.533, 23.549], [0.33, 1.477, 23.51], [9.065, 1.165, 19.521], [3.832, 8.103, 22.012], [7.325, 6.736, 23.491], [7.51, 3.659, 17.959], [5.88, 6.497, 15.058], [9.127, 7.709, 17.739], [9.122, 2.406, 17.919], [9.072, 6.692, 21.533], [7.335, 9.533, 23.554], [7.375, 7.831, 19.845], [2.09, 2.548, 18.111], [3.86, 0.063, 19.676], [2.08, 5.444, 23.121], [1.972, 5.069, 17.856], [7.325, 2.85, 22.046], [0.271, 2.581, 19.928], [7.321, 9.185, 18.215], [9.078, 5.444, 23.123], [2.111, 10.294, 17.865], [4.959, 5.452, 17.33], [5.583, 0.182, 23.137], [2.084, 1.439, 21.557], [0.352, 3.76, 18.238], [9.08, 9.221, 21.731], [2.083, 0.182, 23.134], [3.944, 7.851, 19.718], [2.134, 1.165, 19.503], [3.735, 9.137, 18.137], [3.86, 2.585, 19.903], [9.101, 1.861, 12.009], [7.837, 9.102, 16.037], [9.148, 1.014, 15.348], [9.381, 4.804, 15.106], [0.981, 0.34, 12.84], [3.334, 3.578, 16.019], [5.433, 3.992, 14.874], [5.548, 10.183, 17.845], [6.858, 8.93, 13.735], [4.647, 3.589, 10.741], [1.762, 7.252, 15.405], [5.587, 8.552, 10.092], [10.582, 9.107, 16.181], [9.431, 7.06, 15.067], [5.545, 2.75, 17.946], [7.793, 5.819, 11.234]]}, "run_times": ["melt and quench of 2 cells with the learned potential PET-MAD, 64 runs (160 atoms): 2,636 to 7,212 s each on 4 vCPUs (AMD EPYC, Intel Xeon).", "r²SCAN relaxation, 127 runs (160 atoms): 93 to 1,221 s each on 16 vCPUs (AMD EPYC, Intel Xeon).", "HSE06 single point, 4 runs (160 atoms): 686 to 1,504 s each on 16 vCPUs (AMD EPYC, Intel Xeon)."]}